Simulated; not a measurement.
{"formula": "CaAlSiO4F", "space_group": "C2/c", "property": "surface energy and band edges", "of": {"face": "(1 0 0)", "termination": "O, with O at 0.57 Å and CaAlSiF at 1.15 Å beneath it as cut"}, "method": {"name": "r²SCAN on a slab, with HSE06 for the band edges that are marked so", "program": "dft", "known_error": "In our tests on ten faces, ionisation energies were on average 0.4 eV off in HSE06 and 0.8 in r²SCAN, and up to 1.1 and 1.7 too low (MgO), and seven faces' affinities 0.3 and 0.4 eV off on average, and up to 0.9 and 1.2; the surface energy is untested."}, "notes": ["The band edges are the crystal's own, and leave out the face's states in the gap.", "The cut breaks 6.8 Al–O (1.87 Å) and 6.8 Ca–O (2.38 Å) bonds per nm², for the two new faces together.", "The slab is bare and stoichiometric. A learned potential (PET-OMat) chose its cut and starting positions, from which r²SCAN relaxed it, with its middle held. A reconstruction may have been missed.", "The remaining notes are on the crystal's structure and ground state.", "The gap in r²SCAN is typically 20 to 30% too narrow, by our tests."], "caution": "Some of these results are doubtful; see the notes after them.", "structure": {"cell": {"a": 6.445, "b": 8.503, "c": 6.923, "beta": 114.81}, "sites": [["Ca", "4e", 0, 0.3356, 0.25], ["Al", "4a", 0, 0, 0], ["Si", "4e", 0, 0.6855, 0.25], ["O", "8f", 0.0981, 0.2054, 0.6113], ["O", "8f", 0.196, 0.4345, 0.9075], ["F", "4e", 0, 0.0676, 0.25]], "relaxed_in": "r²SCAN", "starting_structure": "a measured one from the Crystallography Open Database", "slab": {"atoms": 96, "thickness_A": 17.5, "surface_cell": {"a": 6.92, "b": 8.5, "gamma": 90.0}}}, "values": {"surface_energy_J_per_m2": 0.99, "ionisation_energy_eV": 7.37, "electron_affinity_eV": 1.19, "ionisation_energy_hse06_eV": 8.17, "electron_affinity_hse06_eV": 0.9, "gap_at_face_eV": 5.14, "filled_surface_states_above_valence_top_eV": 0.56, "empty_surface_states_below_conduction_bottom_eV": 0.48, "tensile_surface_stress_averaged_over_directions_N_per_m": 2.3, "outer_atoms_move_out_from_slab_middle_A": {"O": -0.14}}, "ground_state": {"method": "r²SCAN", "program": "dft", "energy_above_hull_meV_per_atom": 0, "magnetic_order": "none"}, "notes_on_the_results": {"notes": ["The gap is wider than any in our tests, so the band edges may be off by more than in those."]}, "run_times": {"this_property": ["The learned potential PET-OMat, first guess at the structure, which DFT may not use (16 atoms): 13 s on 4 vCPUs (AMD EPYC).", "The learned potential PET-OMat, screening and relaxations of candidate slabs, 4 runs (at most 128 atoms): from 4.8 min (1 face) to 10 min (14 faces) on 16 vCPUs, summing to 25 min.", "r²SCAN relaxation in a fixed cell (64 atoms, 6 k-points, cell with vacuum, 5 steps): 27 s on 16 vCPUs (AMD EPYC).", "r²SCAN single point (64 atoms, 9 k-points, cell with vacuum): 18 s on 16 vCPUs (AMD EPYC).", "r²SCAN single point (16 atoms, 81 k-points): 9 s on 4 vCPUs (AMD EPYC).", "r²SCAN relaxation in a fixed cell, 3 runs (cell with vacuum): from 32 s (80 atoms, 9 k-points, 7 steps) to 51 s (96 atoms, 6 k-points, 6 steps) on 16 vCPUs, summing to 2.1 min.", "r²SCAN single point, 11 runs: from 14 s (48 atoms, 6 k-points, cell with vacuum) to 5.4 min (96 atoms, 66 k-points, cell with vacuum) on 16 vCPUs, summing to 16 min.", "r²SCAN single point, 4 runs: from 11 s (16 atoms, 60 k-points) to 28 s (64 atoms, 4 k-points, cell with vacuum) on 4 vCPUs (Intel Xeon), summing to 64 s.", "r²SCAN single point with band energies, 2 runs (cell with vacuum): 69 s (96 atoms, 9 k-points, bands at 16 k-points) and 2.4 min (80 atoms, 12 k-points, bands at 29 k-points) on 16 vCPUs (Intel Xeon).", "r²SCAN single point with band energies, 2 runs (16 atoms, bands at 1 k-point): 7 s (30 k-points) and 8 s (45 k-points) on 4 vCPUs (Intel Xeon).", "HSE06 single point (16 atoms, 30 k-points): 6 s on 16 vCPUs (AMD EPYC).", "HSE06 single point, 2 runs (cell with vacuum): 61 s (64 atoms, 4 k-points) and 70 s (48 atoms, 6 k-points) on 16 vCPUs (Intel Xeon).", "Together these used 13 vCPU-hours.", "These runs were for 4 cuts of its faces together."]}}